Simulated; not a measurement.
{"formula": "CrWO4", "space_group": "Cmmm", "property": "refractive index and optical absorption", "method": {"name": "r²SCAN+U by independent particles, moved to HSE06's gap, without excitons, local fields, phonons or spin–orbit coupling", "program": "dft", "known_error": "We have no test on magnets, and in our tests on 54 other crystals with direct gaps over 1.2 eV, it missed the refractive index measured below the gap by 3% on average."}, "notes": ["In a magnet one shift for all transitions is crude, and those within an ion's own shell, which colour many such crystals, are missing. If p, d or f levels of W form a band edge, spin–orbit coupling mixes them, which can brighten a weak or forbidden transition, though not one that parity forbids, and can shrink the spread between polarisations.", "Spin–orbit coupling, which is left out, may change the gap and this spectrum.", "The onsets share the error of HSE06's gap. In our tests on 44 magnetic insulators of 3d metals, HSE06 missed the measured gap, mostly an edge of absorption, by 0.7 eV on average, and was usually too wide.", "Coordinates of k are in the reciprocal axes of the conventional cell.", "The remaining notes are on the crystal's structure and ground state.", "The gap in r²SCAN+U may be too narrow, but a U on Mo or W can also open a gap in a crystal that is really a metal.", "The magnetic orders were compared without spin–orbit coupling, which is strong on W, and can change which is lowest.", "r²SCAN+U can choose the wrong magnetic order, or give one to a crystal that really has none."], "caution": "Some of these results are doubtful; see the notes after them.", "structure": {"cell": {"a": 6.367, "b": 6.479, "c": 3.108}, "sites": [["Cr", "2a", 0, 0, 0], ["W", "2c", 0.5, 0, 0.5], ["O", "4h", 0.1997, 0, 0.5], ["O", "4i", 0, 0.305, 0]], "relaxed_in": "r²SCAN+U (U = 1 eV on Cr and 3 eV on W)", "starting_structure": "a calculated one from the Materials Project"}, "values": {"refractive_index_at_long_wavelengths": 2.46, "electronic_permittivity": 6.05, "refractive_index_at_589_nm": 2.66, "refractive_index_at_589_nm_by_polarisation": {"along a": 2.77, "along b": 2.59, "along c": 2.63}, "birefringence_at_long_wavelengths": 0.192, "birefringence_at_589_nm": 0.173, "abbe_number": null, "onset_of_direct_absorption_at_1_per_μm_eV": 2.17, "onset_above_band_gap_eV": 1.57, "onset_of_direct_absorption_at_10_per_μm_eV": 3.17, "direct_absorption_at_589_nm_per_μm": 0.8, "efficiency_of_an_ideal_solar_cell_0.5_μm_thick_by_direct_absorption_percent": 3.6}, "ground_state": {"method": "r²SCAN+U", "program": "dft", "energy_above_hull_meV_per_atom": 0, "magnetic_order": "ferromagnetic"}, "notes_on_the_results": {"notes": ["Every transition is moved up by 0.44 eV, which makes the least direct gap 1.59 eV, as in HSE06. The band gap in HSE06 is 0.60 eV, and without phonons nothing is absorbed between the two.", "The transition across r²SCAN+U's least direct gap, at the zone-boundary point k = (0, 1, 0), is forbidden or nearly so: its Kane energy 2|p|²/m is under 0.01 eV. The first transition at that point whose mean Kane energy is 1 eV or more lies 2.34 eV higher.", "Direct absorption that is under 1 per μm, but can still matter in a thick piece, begins at the least direct gap of 1.59 eV.", "Some polarisation reaches 1 per μm at 2.06 eV, and at 2.58 eV all of them do, a spread of 0.52 eV. By axis, it is first reached at 2.58 eV along a, 2.09 eV along b and 2.06 eV along c.", "Up to 9 eV, the mean ε₂, smoothed, has peaks of 5.0 at 4.0 eV, 7.0 at 5.2 eV and 5.9 at 7.2 eV.", "Light of 589 nm lies above the direct gap, so the index there is the real part of a complex one, which we haven't tested and which can change fast with the wavelength. The mean index rises by 0.1275 from 656 to 486 nm, for an Abbe number of 13.1, which doesn't count, since the crystal absorbs at or near those wavelengths.", "Sunlight (AM1.5G) offers 62.2 mA/cm² above the band gap of 0.60 eV, of which a film 500 nm thick on a mirror, with no reflection at its front, absorbs 13.4. With only the radiative loss of a perfect absorber with that gap, a film's efficiency would be 3.6%. That counts only direct absorption. With so indirect a gap a real film also absorbs with a phonon's help, as silicon does, and could be far more efficient.", "HSE06 can hold up moments and open a false gap in a compound of a 4d or 5d metal that is really a metal, as many ruthenates and molybdates are.", "The remaining notes are on the crystal's structure and ground state.", "Two compounds that might be among its lowest competing phases, W₈O₂₁ (from the Materials Project, space group Pbam, with 116 atoms in its primitive cell) and W₂₅O₇₃ (from the Materials Project, space group P2/c, with 196 atoms in its primitive cell), went uncalculated, so the energy above the hull may be too low.", "An estimate puts this formula's other structure higher. It rests on a stored DFT result in the DFT code's r²SCAN+U.", "A U works against bonds between atoms of Mo or W, and favours moments in their place: in our tests with r²SCAN, it removed the pairs of MoO₂'s measured structure, and took the real La₂Mo₂O₇ from 9 to 67 meV per atom above the hull. Here such atoms have moments and lie near enough to bond, so those moments, the structure and any gap may be false, and the crystal may seem more stable than it is."]}, "run_times": {"this_property": ["HSE06 single point, 2 runs (6 atoms, 128 k-points, spin-polarised): 25 to 29 s each on 16 vCPUs (Intel Xeon).", "PBEsol+U single point, 2 runs (6 atoms, 54 k-points, spin-polarised): 2 to 7 s each on 4 vCPUs.", "PBEsol+U search for the lowest filling of the orbitals (6 atoms, 54 k-points, spin-polarised, light settings): 5 s on 4 vCPUs (AMD EPYC).", "HSE06 single point with band energies (6 atoms, 128 k-points, bands at 3 k-points, spin-polarised): 30 s on 16 vCPUs (AMD EPYC).", "r²SCAN+U single point with independent-particle optics, 2 runs (6 atoms, 576 k-points, spin-polarised): 48 s (1 k-point for the optics, 19 empty bands) and 2.5 min (26 empty bands) on 4 vCPUs.", "Together these used 37 vCPU-minutes."]}}